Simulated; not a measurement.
{"formula": "C16H18FN", "space_group": "C2", "property": "spin–orbit splittings at the band edges", "method": {"name": "r²SCAN with spin–orbit coupling", "program": "dft", "known_error": "In our tests on 11 semiconductors with no atom heavier than tellurium, r²SCAN's split-off energies were typically 5% under the measured ones (in Carrier and Wei, arXiv:cond-mat/0403409), while its gaps are usually too narrow, and its spin splittings have had only one test against measurement (Sakano et al., arXiv:1205.3005)."}, "notes": ["The bands, and so the gap, were made self-consistent with spin–orbit coupling, with no atom moved.", "Coordinates of k are in the reciprocal axes of the conventional cell.", "The remaining notes are on the crystal's structure and ground state.", "In a crystal of molecules, the gap in r²SCAN+rVV10 was typically 35 to 45% narrower than by G₀W₀ in our tests."], "values": {"r²SCAN_gap_without_the_coupling_eV": 2.71, "r²SCAN_gap_with_the_coupling_eV": 2.71, "valence_top_at": "zone-boundary point k = (0, 0, 0.5)", "conduction_bottom_at": "zone-boundary point k = (1, 0, 0)", "valence_spin_splitting_meV": 0, "valence_spin_splitting_coefficient_α_eV_Å": "under 0.05", "conduction_spin_splitting_meV": 0, "conduction_spin_splitting_coefficient_α_eV_Å": "under 0.05"}, "structure": {"cell": {"a": 10.491, "b": 6.708, "c": 18.106, "beta": 99.84}, "sites": [["C", "4c", 0.0741, 0.0058, 0.3073], ["C", "4c", 0.1025, 0.6944, 0.9158], ["C", "4c", 0.132, 0.8482, 0.8703], ["C", "4c", 0.1264, 0.7866, 0.4449], ["C", "4c", 0.1519, 0.2731, 0.5837], ["C", "4c", 0.1459, 0.8035, 0.3055], ["C", "4c", 0.1479, 0.2433, 0.1081], ["C", "4c", 0.1844, 0.5, 0.7364], ["C", "4c", 0.1748, 0.0903, 0.0623], ["C", "4c", 0.1987, 0.5652, 0.9498], ["C", "4c", 0.1913, 0.0727, 0.3659], ["C", "4c", 0.2023, 0.6444, 0.676], ["C", "4c", 0.2118, 0.8485, 0.3887], ["C", "4c", 0.2352, 0.187, 0.8006], ["C", "4c", 0.2438, 0.8319, 0.2545], ["C", "4c", 0.2413, 0.3775, 0.143], ["H", "4c", -0.0152, 0.9936, 0.3299], ["H", "4c", 0.0029, 0.6714, 0.9228], ["H", "4c", 0.0296, 0.8505, 0.4326], ["H", "4c", 0.0558, 0.9439, 0.8422], ["H", "4c", 0.0562, 0.0913, 0.2552], ["H", "4c", 0.0841, 0.3105, 0.621], ["H", "4c", 0.0912, 0.6654, 0.2939], ["H", "4c", 0.098, -0.0083, 0.0371], ["H", "4c", 0.1145, 0.335, 0.5284], ["H", "4c", 0.1102, 0.663, 0.6376], ["H", "4c", 0.1122, 0.5293, 0.7715], ["H", "4c", 0.1169, 0.6241, 0.4465], ["H", "4c", 0.1523, 0.1107, 0.5778], ["H", "4c", 0.1698, 0.8357, 0.5012], ["H", "4c", 0.1748, 0.1777, 0.4095], ["H", "4c", 0.1759, 0.4426, 0.9842], ["H", "4c", 0.165, 0.2289, 0.8363], ["H", "4c", 0.2268, 0.792, 0.7007], ["N", "4c", 0.2055, 0.5181, 0.192], ["F", "4c", 0.0248, 0.267, 0.1192]], "relaxed_in": "r²SCAN+rVV10", "starting_structure": "a measured one from the Crystallography Open Database"}, "ground_state": {"method": "r²SCAN+rVV10", "program": "dft", "energy_above_hull_meV_per_atom": 211, "magnetic_order": "none"}, "notes_on_the_results": {"notes": ["Without the coupling, neither edge is a threefold level that lies clear of the other bands, so no split-off energy is given.", "Spins at the valence edge: the band's two branches lie within 1 meV of each other. Near the zone-boundary point k = (0, 0, 0.5) they have no splitting that is linear in k, or one with a coefficient under 0.05 eV Å.", "Spins at the conduction edge: the band's two branches lie within 1 meV of each other. Near the zone-boundary point k = (1, 0, 0) they have no splitting that is linear in k, or one with a coefficient under 0.05 eV Å.", "The remaining notes are on the crystal's structure and ground state.", "Its volume ends 6% smaller than in the measured structure from which it began. The calculation leaves out thermal and zero-point expansion."]}, "run_times": {"this_property": ["r²SCAN single point, 2 runs (72 atoms): 6 s (15 k-points) and 15 s (64 k-points) on 16 vCPUs (AMD EPYC).", "r²SCAN single point with band energies, 2 runs (72 atoms, 15 k-points): 31 s (bands at 27 k-points) and 40 s (bands at 52 k-points) on 16 vCPUs (Intel Xeon).", "r²SCAN+SOC single point with band energies (72 atoms, 15 k-points, with a search for the band edges over many further k-points): 2.7 min on 16 vCPUs (Intel Xeon).", "Together these used 68 vCPU-minutes."]}}